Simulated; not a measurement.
{"formula": "Ge2I3Br", "space_group": "C2/m", "property": "electric field gradients and quadrupole couplings", "method": {"name": "r²SCAN+rVV10", "program": "dft", "known_error": "In our tests on 74 crystals, 83 quadrupole couplings of various elements lay typically 10% from the measured ones, and within 25% four times in five, though small ones can be far off."}, "notes": ["The gradients are for atoms at rest. Vzz is the tensor's principal value of largest size. A coupling is the size of eQVzz/h, for the isotope's tabulated quadrupole moment Q (Stone, IAEA, INDC(NDS)-0833, 2021). A site's number counts its element's sites in the structure's order.", "Spin–orbit coupling is left out, which can move the gradients at and beside I. In our tests it moved some heavy elements' by next to nothing, and Bi's in Bi₂Se₃ by over half.", "The remaining notes are on the crystal's structure and ground state.", "The gap of a halide in r²SCAN+rVV10 is typically 25 to 35% too narrow, by our tests.", "With spin–orbit coupling a gap in r²SCAN+rVV10 is usually too narrow, so it needn't be nearer the real one than the gap without."], "values": {"sites": {"Ge1": {"Vzz_1e21_V_per_m2": -2.28, "asymmetry": 0.18, "isotope": "73Ge", "quadrupole_coupling_size_MHz": 10.8, "highest_NQR_line_MHz": 1.8}, "Ge2": {"Vzz_1e21_V_per_m2": 2.16, "asymmetry": 0.19, "isotope": "73Ge", "quadrupole_coupling_size_MHz": 10.3, "highest_NQR_line_MHz": 1.7}, "I1": {"Vzz_1e21_V_per_m2": 6.81, "asymmetry": 0.55, "isotope": "127I", "quadrupole_coupling_size_MHz": 113, "highest_NQR_line_MHz": 32.3}, "I2": {"Vzz_1e21_V_per_m2": -5.01, "asymmetry": 0.69, "isotope": "127I", "quadrupole_coupling_size_MHz": 83.4, "highest_NQR_line_MHz": 23.2}, "I3": {"Vzz_1e21_V_per_m2": -7.41, "asymmetry": 0.06, "isotope": "127I", "quadrupole_coupling_size_MHz": 123, "highest_NQR_line_MHz": 37.0}, "Br": {"Vzz_1e21_V_per_m2": 4.31, "asymmetry": 0.67, "Vzz_axis": "towards a neighbouring Ge", "isotope": "79Br", "quadrupole_coupling_size_MHz": 32.1, "highest_NQR_line_MHz": 17.2}}}, "structure": {"cell": {"a": 18.132, "b": 4.174, "c": 14.415, "beta": 130.77}, "sites": [["Ge", "4i", 0.2481, 0, 0.1277], ["Ge", "4i", 0.2467, 0, 0.6228], ["I", "4i", 0.121, 0, 0.1864], ["I", "4i", 0.3812, 0, 0.5641], ["I", "4i", 0.3767, 0, 0.0601], ["Br", "4i", 0.1374, 0, 0.6951]], "relaxed_in": "r²SCAN+rVV10", "starting_structure": "a calculated one from the Alexandria database"}, "ground_state": {"method": "r²SCAN+rVV10", "program": "dft", "energy_above_hull_meV_per_atom": 11, "magnetic_order": "none"}, "notes_on_the_results": {"notes": ["By Löwdin's projections, Br's p orbital along the axis of Vzz holds 1.72 electrons, and the two across it 1.77 each on average. These counts move charge from anions to cations, so they compare only between sites with like neighbours, and to about 0.03 electron. In our tests an imbalance of under 0.2 electron followed the gradient poorly."]}, "run_times": {"this_property": ["r²SCAN+rVV10 single point with electric field gradients (12 atoms, 96 k-points): 19 s on 16 vCPUs (Intel Xeon).", "r²SCAN+rVV10 single point (12 atoms, 96 k-points): 27 s on 16 vCPUs (Intel Xeon).", "Together these used 12 vCPU-minutes."]}}